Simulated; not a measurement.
{"defect": "interstitial H", "place": "3.8 Å into the amorphous Y₂O₃ from interface 1, amorphous Y₂O₃ under amorphous SiO₂", "stack": "amorphous Y₂O₃ on amorphous SiO₂", "series": ["interstitial H in a stack of amorphous Y₂O₃ on amorphous SiO₂, by its depth at interface 1, amorphous Y₂O₃ under amorphous SiO₂"], "model": "The clean cell has 205 atoms and is 11.0 × 11.0 Å in the plane. It repeats 12 Å of amorphous Y₂O₃ and 13 Å of amorphous SiO₂, with no vacuum. The periodic stack has 12 Å of amorphous Y₂O₃ and 13 Å of amorphous SiO₂, with two abrupt interfaces and no hydrogen. Both glasses were melted and quenched together, with walls to keep their cations from mixing, on the learned potential NEP89, and then annealed on the learned potential PET-MAD, while a restraint kept the layers from polarising along the normal. This one was chosen from 8 that r²SCAN relaxed, by their energies, gaps, built-in fields and odd coordinations. r²SCAN aged it by keeping whichever of 770 local disturbances lowered it, and relaxed its atoms and its period at a fixed area. The disorder of so small a cell leaves a built-in field of about 0.5 V/nm in the amorphous Y₂O₃, in r²SCAN. It is one model of many possible local structures.", "method": "Plane-wave PAW DFT in our DFT code, with waves that fade out about a cutoff of 510 eV and end at 561, the one k-point (¼, ¼, ¼) and 0.01 eV of Gaussian smearing. The meta-GGA r²SCAN and the screened hybrid HSE06 each relaxed all the atoms, at a fixed lattice. The learned potential PET-MAD, which knows no charge, relaxed 66 starts near this site and proposed 23 forms. Rough neutral single points, and then the relaxed states' orbitals, suggested which charges could be stable with the Fermi level between about -0.3 and 5.4 eV on HSE06's scale below. No charge past ±4 was tried, nor past ±2 in a cell that differs from the clean one only by an O atom or an added H. r²SCAN relaxed the likeliest forms, and some that were built by rule, with the charge +2, +1, 0 or −1. In each charge that it held, it also relaxed any new form among the lowest two that another learned potential found from those forms and 32 or more distortions. That search had two rounds, whose starts and forms are counted together, repeats included. The second had more and other distortions, and handed up to twice as many forms to r²SCAN. HSE06 relaxed the lowest of them and further starts, with the charge +2, +1, 0 or −1. Each charge's lowest state was then solved again, in every functional, with a free spin and a search for lower electronic states. A charge counts only if it stays at the defect. Its periodic images are removed by this study's own solution of Komsa and Pasquarello's model, with a Gaussian charge and a fitted dipole between layers of calculated permittivity, lined up at the far atoms. As a check, HSE06 relaxed each state again in a cell of twice the area, without that search. A layer's band edges are calculated apart, in the same functional on a k-mesh, and lined up by the potential at its inner atoms. They are the bulk material's, and lack a thin layer's confinement, though a monolayer's are those of the lone sheet. A crystal's have r²SCAN's shift from spin–orbit coupling, which nothing else has, and a glass's lie in the tails of its bands. No energy has vibrations or temperature.", "known_errors": "Against 10 measured levels of dangling bonds at Si and SiC under SiO₂, HSE06 was 0.58 eV off on average (28% of the gap). That failed our check, as it did no better between like cases than predicting no change. On Si its +1/0 levels were on average 0.31 eV too low (28%), and its 0/−1 levels 0.13 eV too high (12%). On SiC those of a C adatom over a second-layer C, which may not be the measured centre, were 2.01 eV too high (62%). Against 46 measured levels of main-group defects in bulk crystals, placed in the middle of such stacks' channels, HSE06 gave a value for 43, and was 0.13 eV off on average (7% of the gap). That missed our marks, but beat predicting no change between like cases. Against 24 measured levels of transition metals placed likewise, HSE06 was 0.18 eV off on average (13% of the gap). That passed our check. Against 9 measured levels in insulators, which are less surely assigned, HSE06 gave a value for 7, and was 0.54 eV off on average (8% of the insulator's calculated gap), mostly too low. That missed our marks, but beat predicting no change between like cases. Against 36 measured valence offsets at insulators, HSE06 was 0.73 eV off on average (36% of their size), mostly too low. That missed our marks, but beat predicting no change between like cases. HSE06's isotropic hyperfine couplings were a median of 22% from 9 measured ones. That missed our marks, but beat predicting no change between like cases. A 4×4 k-mesh moved r²SCAN's formation energies of seven defects by up to 0.03 eV (about 1%) in a stack on Si that is 12 Å wide, and a Si vacancy's by 0.18 eV (about 5%) in one of 11 Å. The search for forms had one round unless the method says two, and it can miss a lower one, above all in a glass. After one round, a harder search put some charge over 0.1 eV lower in r²SCAN in 18 of 70 random defects, by 0.55 eV on average (19% of those formation energies) and up to 1.3. After two, a third round did so in 8 of 50 others, by 0.47 eV on average (23% of those formation energies) and up to 1.0. A state with fewer than two unpaired electrons had our DFT code's light search for lower electronic states, and its standard one lowered none of 180 such states. In 139 defects, VASP's r²SCAN levels on the same structures differed by 0.02 eV on average (0.8% of the first layer's HSE06 gap).", "notes": ["In HSE06 these atoms have left their sites in the clean stack, by up to 2.5 Å: in charge +2, O72; in charge 0, O60. The energies and levels of such a charge include that rearrangement.", "In HSE06's charge 0 the H is no atom or hydride, but still a proton on an anion, and each electron beyond charge +1 lies on the stack's own atoms beside it.", "In HSE06's charge 0 the atoms that have moved or rebonded reach nearly or right across the cell, so that form may need its own periodic images. ", "In a cell of twice the area, charge +2 didn't stay at the defect or gave no result, so it may be bound only by the small cell.", "A level within about 1 eV of an edge of amorphous Y₂O₃ may be that of a carrier which the glass traps by itself, beside the defect.", "In charge +2 it lies 5.6 Å into the amorphous Y₂O₃ from interface 1, amorphous Y₂O₃ under amorphous SiO₂.", "In charge −1 it lies 4.8 Å into the amorphous Y₂O₃ from interface 1, amorphous Y₂O₃ under amorphous SiO₂."], "conventions": "Edges, levels and orbitals count from each functional's own valence edge of amorphous Y₂O₃, where that layer comes nearest to the defect. A formation energy has the Fermi level there, and exchanges atoms with H₂ molecules. Atoms keep their numbers in the clean stack. The near atoms' places count from the defect's centre, with z across the layers. Each is at its periodic image nearest that, so a bond may cross the cell's edge. An IAO charge is an atom's charge in our DFT code's intrinsic atomic orbitals. A distortion includes any shift of whole layers against each other, which so small a cell can exaggerate.", "band_edges_eV": {"HSE06": {"amorphous Y₂O₃": {"valence": 0.0, "conduction": 5.15}, "amorphous SiO₂": {"valence": -1.56, "conduction": 5.91}}, "HISS": {"amorphous Y₂O₃": {"valence": 0.0, "conduction": 5.89}, "amorphous SiO₂": {"valence": -1.8, "conduction": 6.74}}, "TASK": {"amorphous Y₂O₃": {"valence": 0.0, "conduction": 5.53}, "amorphous SiO₂": {"valence": -1.63, "conduction": 6.87}}, "r²SCAN": {"amorphous Y₂O₃": {"valence": 0.0, "conduction": 4.19}, "amorphous SiO₂": {"valence": -1.42, "conduction": 4.94}}}, "lowest held charges as the Fermi level rises through the gap of amorphous Y₂O₃": {"HSE06": ["+2", "+1", "−1"], "HISS": ["+2", "+1", "−1"], "TASK": ["+1", "−1"], "r²SCAN": ["+2", "+1", "−1"]}, "charge_transition_levels": [{"charges": "+2/+1", "eV": {"HSE06": 0.62, "HISS": 1.0, "r²SCAN": 0.09}, "against amorphous Y₂O₃": {"in the gap": ["HSE06", "HISS", "r²SCAN"]}, "in_HSE06": {"both_charges_can_be_the_lowest": true, "note": "The two charges differ in their bonds, so the distortion and any relaxation energy include that rebonding, which may have a barrier.", "from the edges of amorphous Y₂O₃, eV": {"over_valence": 0.62, "under_conduction": 4.54}, "from the edges of amorphous SiO₂, eV": {"over_valence": 2.18, "under_conduction": 5.29}, "at the fixed atoms of charge +2": {"vertical_level_eV": 2.86, "relaxation_energy_eV": 2.24}}}, {"charges": "+1/0", "eV": {"HSE06": 4.07, "HISS": 4.65, "TASK": 3.84, "r²SCAN": 3.4}, "against amorphous Y₂O₃": {"in the gap": ["HSE06", "HISS", "TASK", "r²SCAN"]}, "in_HSE06": {"both_charges_can_be_the_lowest": false, "note": "The two charges differ in their bonds, so the distortion and any relaxation energy include that rebonding, which may have a barrier.", "from the edges of amorphous Y₂O₃, eV": {"over_valence": 4.07, "under_conduction": 1.09}, "from the edges of amorphous SiO₂, eV": {"over_valence": 5.63, "under_conduction": 1.84}, "at the fixed atoms of charge 0": {"vertical_level_eV": 2.75, "relaxation_energy_eV": 1.31}}}, {"charges": "+1/−1", "eV": {"HSE06": 3.18, "HISS": 3.7, "TASK": 2.32, "r²SCAN": 2.35}, "against amorphous Y₂O₃": {"in the gap": ["HSE06", "HISS", "TASK", "r²SCAN"]}, "in_HSE06": {"both_charges_can_be_the_lowest": true, "mass_weighted_distortion_angstrom_root_u": 8.2, "note": "The two charges differ in their bonds, so the distortion and any relaxation energy include that rebonding, which may have a barrier.", "from the edges of amorphous Y₂O₃, eV": {"over_valence": 3.18, "under_conduction": 1.98}, "from the edges of amorphous SiO₂, eV": {"over_valence": 4.74, "under_conduction": 2.74}, "eV in a cell of twice the area": 3.21}}, {"charges": "0/−1", "eV": {"HSE06": 2.29, "HISS": 2.75, "TASK": 0.81, "r²SCAN": 1.3}, "against amorphous Y₂O₃": {"in the gap": ["HSE06", "HISS", "TASK", "r²SCAN"]}, "in_HSE06": {"both_charges_can_be_the_lowest": false, "note": "The two charges differ in their bonds, so the distortion and any relaxation energy include that rebonding, which may have a barrier.", "from the edges of amorphous Y₂O₃, eV": {"over_valence": 2.29, "under_conduction": 2.87}, "from the edges of amorphous SiO₂, eV": {"over_valence": 3.85, "under_conduction": 3.63}, "at the fixed atoms of charge 0": {"vertical_level_eV": 5.5, "relaxation_energy_eV": 3.21}, "at the fixed atoms of charge −1": {"vertical_level_eV": -0.14, "relaxation_energy_eV": 2.43}}}], "U = E(q+1) + E(q−1) − 2E(q), in eV, by q": {"+1": {"HSE06": 3.45, "HISS": 3.65, "r²SCAN": 3.31}, "0": {"HSE06": -1.78, "HISS": -1.89, "TASK": -3.03, "r²SCAN": -2.11}}, "charge_states": [{"charge": "+2", "formation_energy_eV": {"HSE06": -4.0, "HISS": -4.93}, "in_HSE06": {"net_spin_moment_mu_B": 1, "atoms": [{"atom": "H206", "bonds_angstrom": {"O176": 0.971}, "iao_charge": 0.36}, {"atom": "O60", "bonds_angstrom": {"Y15": 2.27, "Y2": 2.424, "Y25": 2.457, "Y14": 2.522}, "bond_angles_degrees": [80.6, 87.4, 95.7, 110.6, 140.1, 150.8], "iao_charge": -0.61, "iao_charge_in_the_clean_stack": -0.84}, {"atom": "O88", "bonds_angstrom": {"Y19": 2.29, "Y2": 2.332, "Y25": 2.831, "Y32": 2.962}, "bond_angles_degrees": [80.9, 94.3, 96.2, 103.7, 111.7, 152.0], "iao_charge": -0.72, "iao_charge_in_the_clean_stack": -0.87}, {"atom": "Y7", "bonds_angstrom": {"O186": 2.156, "O168": 2.199, "O201": 2.239, "O81": 2.289, "O68": 2.338}, "iao_charge": 1.25, "iao_charge_in_the_clean_stack": 1.26}, {"atom": "O87", "bonds_angstrom": {"Y22": 2.129, "Y18": 2.157, "Y32": 2.163}, "bond_angles_degrees": [103.6, 127.9, 128.5], "iao_charge": -0.75, "iao_charge_in_the_clean_stack": -0.73}, {"atom": "Y9", "bonds_angstrom": {"O175": 2.197, "O143": 2.225, "O145": 2.298, "O79": 2.314, "O176": 2.383, "O44": 2.395}, "iao_charge": 1.23, "iao_charge_in_the_clean_stack": 1.23}, {"atom": "O72", "bonds_angstrom": {"Y15": 2.219, "Y25": 2.256, "Y24": 2.292, "Y22": 2.442}, "bond_angles_degrees": [97.4, 100.0, 103.2, 110.4, 118.2, 128.9], "iao_charge": -0.81, "iao_charge_in_the_clean_stack": -0.83}, {"atom": "Y18", "bonds_angstrom": {"O87": 2.157, "O178": 2.206, "O68": 2.301, "O69": 2.349, "O99": 2.535, "O45": 2.541, "O164": 2.679}, "iao_charge": 1.32, "iao_charge_in_the_clean_stack": 1.29}], "new_bonds_angstrom": {"Y3–O196": 2.53, "Y8–O158": 2.81, "Y9–O44": 2.4, "Y22–O72": 2.44, "Y25–O72": 2.26, "Y25–O88": 2.83, "Y27–O201": 2.59, "O176–H206": 0.97}, "broken_bonds_angstrom": {"Y7–O87": 3.35, "Y9–O72": 4.19, "Y18–O171": 3.26, "Y22–O88": 3.13, "Y22–O168": 3.53, "Y31–O143": 3.33, "Y37–O44": 3.6}, "largest_move_of_a_host_atom_angstrom": {"within 5 Å": 1.79, "beyond": 0.75}, "hirshfeld_spins": {"O60": 0.54, "O88": 0.42}, "hyperfine_couplings_MHz": [{"atom": "O60", "isotope": "O-17", "isotropic": -57.1, "principal_values": [-239.6, 33.7, 34.5]}, {"atom": "O88", "isotope": "O-17", "isotropic": -63.8, "principal_values": [-203.1, 5.5, 6.3]}, {"atom": "O84", "isotope": "O-17", "isotropic": -6.2, "principal_values": [-12.2, -3.1, -3.1]}, {"atom": "O87", "isotope": "O-17", "isotropic": -2.3, "principal_values": [-6.5, -0.3, -0.3]}], "localised_orbitals": [{"eV": 2.45, "spin": "down", "filling": 0.0, "share_on_the_near_atoms": 0.39, "largest_shares": {"O60": 0.48, "O88": 0.37}}], "included_correction_for_periodic_images_eV": -0.05, "near_atoms_angstrom": {"O88": [-0.45, -0.21, 0.32], "O60": [-2.12, 1.19, -0.4], "O72": [0.57, 2.21, -1.05], "Y25": [-0.64, 0.8, -2.32], "Y22": [2.31, 1.28, 0.38], "Y19": [-0.97, -0.16, 2.54], "O87": [2.33, -0.66, 1.26], "Y2": [-2.46, -1.21, -0.31], "H206": [-0.31, -2.18, -1.84], "Y32": [1.45, -2.48, 0.49], "Y15": [-0.84, 2.8, 0.55], "O176": [0.32, -2.86, -1.56], "O42": [-0.08, -2.32, 2.34], "O204": [-2.1, -1.08, -2.49], "O146": [-2.95, -0.36, 1.73], "O155": [-0.93, 2.02, 2.63], "O141": [0.61, -0.71, -3.42], "O95": [1.23, 3.22, 1.32], "O168": [3.2, -1.76, -1.17], "O145": [-2.1, -3.33, 0.09], "O99": [1.2, 0.32, 3.85], "O178": [3.04, 1.68, 2.46], "Y14": [-4.41, 1.12, 0.67], "Y18": [3.5, -0.4, 3.05], "Y24": [1.51, 3.51, -2.7], "O79": [0.52, -4.61, 0.67], "O201": [-4.68, -0.89, -0.48], "O45": [2.26, -2.55, 3.57], "O81": [3.21, -3.78, 0.97], "Y9": [-0.9, -4.86, -1.14], "O44": [-1.85, 4.81, 0.62], "Y7": [4.87, -2.5, 0.05], "O68": [4.97, -2.01, 2.33], "O143": [0.02, 5.15, -2.91], "O69": [-5.48, 0.71, 2.6], "O175": [-2.65, -5.21, -2.42], "O186": [-5.48, -4.08, -1.27], "O164": [5.32, -0.79, 4.98]}}, "higher_forms_without_the_electronic_search": {"HSE06": [{"eV_higher": 0.25, "net_spin_moment_mu_B": 1, "new_bonds_angstrom": {"Y9–O44": 2.7, "Y25–O88": 2.8, "Y27–O201": 2.72, "O176–H206": 0.97}, "broken_bonds_angstrom": {"Y7–O87": 3.13, "Y22–O168": 3.47, "Y32–O88": 3.24, "Y37–O44": 3.42}}], "r²SCAN": [{"eV_higher": 0.18, "net_spin_moment_mu_B": 1, "new_bonds_angstrom": {"Y3–O196": 2.74, "Y9–O44": 2.64, "Y15–O88": 2.85, "Y25–O88": 2.77, "Y27–O201": 2.69, "O176–H206": 0.97}, "broken_bonds_angstrom": {"Y7–O87": 3.17, "Y21–O201": 3.31, "Y22–O168": 3.55, "Y32–O88": 3.27, "Y37–O44": 3.45}}, {"eV_higher": 0.24, "net_spin_moment_mu_B": 1, "new_bonds_angstrom": {"Y3–O196": 2.78, "Y9–O44": 2.6, "Y9–H206": 2.41, "Y15–O88": 2.76, "Y25–O88": 2.8, "Y27–O201": 2.73, "O176–H206": 0.99}, "broken_bonds_angstrom": {"Y7–O87": 3.18, "Y21–O201": 3.31, "Y22–O168": 3.57, "Y32–O88": 3.41, "Y37–O44": 3.52}}, {"eV_higher": 0.48, "net_spin_moment_mu_B": 1, "new_bonds_angstrom": {"Y3–O196": 2.77, "Y9–O44": 2.87, "Y10–O152": 2.81, "Y10–H206": 2.32, "Y25–O72": 2.32, "Y25–O88": 2.82, "O141–H206": 0.99}, "broken_bonds_angstrom": {"Y7–O87": 3.13, "Y9–O72": 3.01, "Y22–O168": 3.77, "Y32–O88": 3.3, "Y37–O44": 3.41}}]}}, {"charge": "+1", "formation_energy_eV": {"HSE06": -3.38, "HISS": -3.93, "r²SCAN": -2.49}, "in_HSE06": {"net_spin_moment_mu_B": 0, "atoms": [{"atom": "H206", "bonds_angstrom": {"O88": 1.002}, "iao_charge": 0.34}, {"atom": "Y14", "bonds_angstrom": {"O69": 2.203, "O198": 2.263, "O201": 2.299, "O144": 2.34, "O146": 2.418, "O84": 2.518}, "iao_charge": 1.3, "iao_charge_in_the_clean_stack": 1.31}, {"atom": "O60", "bonds_angstrom": {"Y25": 2.216, "Y15": 2.253, "Y2": 2.498}, "bond_angles_degrees": [92.1, 116.3, 151.4], "iao_charge": -0.86, "iao_charge_in_the_clean_stack": -0.84}], "new_bonds_angstrom": {"O88–H206": 1.0}, "broken_bonds_angstrom": {"Y14–O60": 3.14}, "largest_move_of_a_host_atom_angstrom": {"within 5 Å": 0.51, "beyond": 0.13}, "included_correction_for_periodic_images_eV": 0.01, "near_atoms_angstrom": {"H206": [-0.18, 0.2, 0.11], "O88": [0.49, -0.34, 0.64], "O60": [-1.41, 0.98, -0.46], "Y2": [-2.31, -1.35, -0.38], "Y19": [-0.82, -0.21, 2.65], "Y22": [2.62, 0.77, 0.57], "Y25": [-0.94, 0.81, -2.62], "Y32": [1.46, -2.62, 0.57], "Y15": [-0.8, 2.91, 0.54], "O146": [-2.71, -0.48, 1.68], "O95": [1.38, 2.83, 1.12], "O155": [-0.81, 1.94, 2.63], "O176": [0.64, -3.01, -1.39], "O42": [0.04, -2.4, 2.48], "O87": [3.01, -1.14, 1.37], "O141": [0.51, -0.64, -3.48], "O204": [-2.31, -0.99, -2.59], "Y14": [-4.34, 0.99, 0.66], "O201": [-4.45, -1.05, -0.41], "O198": [4.61, 1.1, -0.3], "O84": [-4.18, 3.13, -0.65], "O144": [-3.97, 2.77, 2.12], "O69": [-5.35, 0.45, 2.54]}}, "change of HSE06's formation energy in a cell of twice the area, eV": -0.01, "higher_forms_without_the_electronic_search": {"HSE06": [{"eV_higher": 0.27, "net_spin_moment_mu_B": 0, "new_bonds_angstrom": {"Y3–O196": 2.55, "Y8–O158": 2.77, "Y9–O44": 2.38, "Y22–O72": 2.74, "Y25–O72": 2.21, "Y27–O201": 2.88, "O176–H206": 0.97}, "broken_bonds_angstrom": {"Y9–O72": 4.15, "Y22–O168": 3.1, "Y31–O143": 3.32, "Y37–O44": 3.6}}], "r²SCAN": [{"eV_higher": 0.19, "net_spin_moment_mu_B": 0, "new_bonds_angstrom": {"Y3–O196": 2.54, "Y8–O158": 2.75, "Y9–O44": 2.39, "Y22–O72": 2.65, "Y25–O72": 2.22, "Y27–O201": 2.85, "O176–H206": 0.98}, "broken_bonds_angstrom": {"Y9–O72": 4.17, "Y22–O168": 3.21, "Y31–O143": 3.28, "Y37–O44": 3.59}}]}}, {"charge": "0", "formation_energy_eV": {"HSE06": 0.68, "HISS": 0.72, "r²SCAN": 0.91}, "in_HSE06": {"net_spin_moment_mu_B": 1, "atoms": [{"atom": "H206", "bonds_angstrom": {"O88": 1.009}, "iao_charge": 0.34}, {"atom": "Y2", "bonds_angstrom": {"O145": 2.174, "O201": 2.226, "O204": 2.238, "O146": 2.282, "O88": 2.298}, "iao_charge": 1.12, "iao_charge_in_the_clean_stack": 1.21}, {"atom": "O60", "bonds_angstrom": {"Y25": 2.221, "Y22": 2.255, "Y15": 2.313}, "bond_angles_degrees": [104.5, 107.5, 147.5], "iao_charge": -0.84, "iao_charge_in_the_clean_stack": -0.84}, {"atom": "Y14", "bonds_angstrom": {"O69": 2.232, "O198": 2.253, "O201": 2.314, "O144": 2.336, "O146": 2.357, "O84": 2.575}, "iao_charge": 1.16, "iao_charge_in_the_clean_stack": 1.31}, {"atom": "Y22", "bonds_angstrom": {"O87": 2.134, "O198": 2.199, "O178": 2.245, "O60": 2.255, "O95": 2.427}, "iao_charge": 1.26, "iao_charge_in_the_clean_stack": 1.27}, {"atom": "O88", "bonds_angstrom": {"H206": 1.009, "Y2": 2.298, "Y19": 2.318, "Y32": 2.408}, "bond_angles_degrees": [97.7, 108.5, 109.1, 111.6, 112.7, 116.1], "iao_charge": -0.8, "iao_charge_in_the_clean_stack": -0.87}, {"atom": "O168", "bonds_angstrom": {"Y10": 2.145, "Y7": 2.16, "Y27": 2.266, "Y32": 2.888}, "bond_angles_degrees": [86.5, 88.0, 99.9, 100.7, 137.9, 157.8], "iao_charge": -0.78, "iao_charge_in_the_clean_stack": -0.8}], "new_bonds_angstrom": {"Y3–O196": 2.79, "Y22–O60": 2.26, "Y27–O201": 2.84, "O88–H206": 1.01}, "broken_bonds_angstrom": {"Y2–O60": 4.03, "Y14–O60": 5.13, "Y22–O88": 3.41, "Y22–O168": 3.22}, "largest_move_of_a_host_atom_angstrom": {"within 5 Å": 2.45, "beyond": 0.28}, "hirshfeld_spins": {"Y15": 0.23, "Y14": 0.2, "Y25": 0.14, "Y2": 0.13}, "hyperfine_couplings_MHz": [{"atom": "Y15", "isotope": "Y-89", "isotropic": -68.9, "principal_values": [-80.0, -63.7, -63.1]}, {"atom": "Y14", "isotope": "Y-89", "isotropic": -45.5, "principal_values": [-54.4, -41.5, -40.6]}, {"atom": "Y2", "isotope": "Y-89", "isotropic": -20.1, "principal_values": [-25.3, -17.7, -17.2]}, {"atom": "Y25", "isotope": "Y-89", "isotropic": -19.2, "principal_values": [-24.4, -16.8, -16.4]}], "localised_orbitals": [{"eV": 3.31, "spin": "up", "filling": 1.0, "share_on_the_near_atoms": 0.62, "largest_shares": {"Y15": 0.2, "Y14": 0.17, "Y25": 0.09, "Y2": 0.09}}], "included_correction_for_periodic_images_eV": -0.01, "near_atoms_angstrom": {"H206": [0.0, 0.0, 0.0], "O88": [-0.34, -0.83, 0.47], "O60": [0.54, 1.27, -0.67], "Y25": [-0.65, 0.75, -2.47], "Y22": [2.49, 1.08, 0.44], "Y19": [-0.95, -0.25, 2.63], "Y2": [-2.42, -1.44, -0.29], "Y32": [1.32, 0.57], "Y15": [-0.63, 2.9, 0.48], "O87": [-0.88, 1.28], "O155": [-0.81, 1.91], "O146": [-2.88, -0.43, 1.71], "O204": [-2.2, -0.98, -2.46], "O176": [0.69, -3.07, -1.45], "O42": [-0.07, -2.4, 2.55], "O95": [1.4, 3.08, 1.3], "O141": [0.6, -0.7, -3.53], "O168": [3.3, -1.53, -1.26], "O145": [-2.07, -3.56, 0.1], "Y10": [2.03, -2.15, -2.87], "O178": [3.09, 1.5, 2.57], "Y14": [-4.41, 1.04, 0.67], "O201": [-4.59, -0.99, -0.43], "O198": [4.56, 1.2, -0.29], "Y27": [4.56, 0.02, -2.33], "Y7": [4.78, -2.42, 0.05], "O84": [-4.23, 3.23, -0.67], "O144": [-4.06, 2.85, 2.1], "O69": [-5.46, 0.54, 2.57]}}, "higher_forms_without_the_electronic_search": {"HSE06": [{"eV_higher": 0.15, "net_spin_moment_mu_B": 1, "new_bonds_angstrom": {"O88–H206": 0.98}, "broken_bonds_angstrom": {"Y22–O88": 3.18}}], "r²SCAN": [{"eV_higher": 0.19, "net_spin_moment_mu_B": 1, "new_bonds_angstrom": {"Y24–H206": 2.52, "Y27–O201": 2.87, "O169–H206": 1.0}}, {"eV_higher": 0.9, "net_spin_moment_mu_B": 1, "new_bonds_angstrom": {"Y15–H206": 2.39, "Y24–H206": 2.42, "Y25–H206": 2.37}}]}}, {"charge": "−1", "formation_energy_eV": {"HSE06": 2.97, "HISS": 3.47, "r²SCAN": 2.21}, "in_HSE06": {"net_spin_moment_mu_B": 0, "atoms": [{"atom": "H206", "bonds_angstrom": {"Y25": 2.242, "Y22": 2.35, "Y15": 2.5}, "bond_angles_degrees": [92.8, 105.0, 140.8], "iao_charge": -0.34}], "new_bonds_angstrom": {"Y15–H206": 2.5, "Y22–H206": 2.35, "Y25–H206": 2.24}, "largest_move_of_a_host_atom_angstrom": {"within 5 Å": 0.47, "beyond": 0.13}, "localised_orbitals": [{"eV": 0.3, "spin": "both", "filling": 1.0, "share_on_the_near_atoms": 0.81, "largest_shares": {"H206": 0.36, "O88": 0.12, "O72": 0.11, "O169": 0.07}}], "included_correction_for_periodic_images_eV": 0.02, "near_atoms_angstrom": {"O88": [0.06, -0.7, 0.54], "H206": [0.8, 1.58, -1.04], "O60": [-2.02, 1.14, -0.42], "Y2": [-2.11, -1.31, -0.32], "Y22": [2.47, 0.74, 0.38], "Y19": [-0.78, -0.3, 2.53], "Y25": [-0.84, 0.88, -2.4], "Y15": [-0.79, 2.78, 0.47], "Y32": [1.32, -2.61, 0.57], "O146": [-2.73, -0.55, 1.71], "O155": [-0.78, 1.88, 2.61], "O87": [2.88, -1.14, 1.31], "O95": [1.37, 2.91, 1.15], "O176": [0.67, -3.1, -1.45], "O204": [-2.19, -0.97, -2.59], "O141": [0.53, -0.59, -3.44], "O42": [0.03, -2.5]}}, "change of HSE06's formation energy in a cell of twice the area, eV": 0.06, "higher_forms_without_the_electronic_search": {"HSE06": [{"eV_higher": 0.08, "net_spin_moment_mu_B": 0, "new_bonds_angstrom": {"Y2–H206": 2.29, "Y8–O72": 2.43, "Y15–O88": 2.3, "Y19–H206": 2.33, "Y24–O88": 2.5, "Y25–O88": 2.22, "Y32–H206": 2.41}, "broken_bonds_angstrom": {"Y2–O88": 4.38, "Y7–O87": 3.07, "Y18–O171": 3.26, "Y19–O88": 4.48, "Y22–O168": 3.44, "Y32–O88": 4.62}}], "r²SCAN": [{"eV_higher": 0.12, "net_spin_moment_mu_B": 0, "new_bonds_angstrom": {"Y2–H206": 2.31, "Y8–O72": 2.45, "Y15–O88": 2.31, "Y19–H206": 2.33, "Y24–O88": 2.48, "Y25–O88": 2.23, "Y32–H206": 2.41}, "broken_bonds_angstrom": {"Y2–O88": 4.38, "Y7–O87": 3.02, "Y18–O171": 3.26, "Y19–O88": 4.49, "Y22–O168": 3.48, "Y32–O88": 4.61}}, {"eV_higher": 0.63, "net_spin_moment_mu_B": 0, "new_bonds_angstrom": {"Y4–H206": 2.25, "Y9–H206": 2.26, "Y10–H206": 2.44, "Y15–O79": 2.48, "Y25–O72": 2.37, "Y32–O145": 2.96}, "broken_bonds_angstrom": {"Y32–O79": 3.39}}, {"eV_higher": 0.68, "net_spin_moment_mu_B": 0, "new_bonds_angstrom": {"Y4–H206": 2.23, "Y9–H206": 2.3, "Y10–H206": 2.51, "Y35–H206": 2.62}}, {"eV_higher": 0.73, "net_spin_moment_mu_B": 0, "new_bonds_angstrom": {"Y10–H206": 2.26, "Y22–H206": 2.17, "Y27–H206": 2.25, "Y33–O168": 2.43, "Y34–O186": 2.35}, "broken_bonds_angstrom": {"Y22–O168": 4.28, "Y32–O168": 3.54}}, {"eV_higher": 1.37, "net_spin_moment_mu_B": 0, "new_bonds_angstrom": {"Y2–H206": 2.26, "Y15–O88": 2.32, "Y32–H206": 2.38}, "broken_bonds_angstrom": {"Y2–O88": 3.55, "Y22–O168": 3.26, "Y32–O88": 3.54}}, {"eV_higher": 2.66, "net_spin_moment_mu_B": 0, "new_bonds_angstrom": {"Y8–O158": 2.77, "Y22–O60": 2.25, "Y27–O201": 2.73, "Y36–O72": 2.6, "O88–H206": 1.01}, "broken_bonds_angstrom": {"Y2–O60": 4.11, "Y14–O60": 5.18, "Y21–O201": 3.25, "Y22–O88": 3.33, "Y22–O168": 3.21}}]}}], "charges_tried_and_not_held": {"TASK": {"+2": "a hole lay in the stack's own filled states, wholly or in part"}}, "agreement_of_the_functionals": {"formation_energies_of_one_sign": "4 of 4"}, "run_times": ["r²SCAN relaxation in our DFT code (205 atoms): 38 s on 16 vCPUs (AMD EPYC).", "search of the defect's forms with the learned potential PET-MAD, 2 runs (206 atoms): 197 to 222 s each on 16 vCPUs (Intel Xeon).", "r²SCAN single point with a search for lower states in our DFT code (205 atoms): 169 s on 16 vCPUs (AMD EPYC).", "r²SCAN rough single points on the proposed forms in our DFT code, 6 runs (206 atoms): 90 to 133 s each on 16 vCPUs (AMD EPYC 9755, Intel Xeon 6975P-C).", "r²SCAN relaxation in our DFT code, 34 runs (205 to 206 atoms): 11 to 29 s each on one H100.", "relaxations with a learned potential, and not DFT, 8 runs (206 atoms): 8 to 23 s each on one shared H100.", "r²SCAN single point with a search for lower states in our DFT code, 6 runs (206 atoms): 12 to 13 s each on one H100.", "HSE06 relaxation in our DFT code (205 atoms): 310 s on 16 vCPUs (AMD EPYC).", "HSE06 single point with a search for lower states in our DFT code (205 atoms): 32 s on one H200.", "HSE06 relaxation in our DFT code, 14 runs (206 to 411 atoms): 15 to 90 s each on one H100.", "HSE06 single point with a search for lower states in our DFT code, 8 runs (206 atoms): 33 to 74 s each on one H100.", "HISS single point with a search for lower states in our DFT code, 4 runs (206 atoms): 48 to 56 s each on one H100.", "HISS single point with a search for lower states in our DFT code (205 atoms): 56 s on one H200.", "TASK single point with a search for lower states in our DFT code, 4 runs (206 atoms): 12 to 13 s each on one H100.", "TASK single point with a search for lower states in our DFT code (205 atoms): 130 s on 16 vCPUs (AMD EPYC)."]}